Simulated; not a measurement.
{"formula": "ZrAgIn", "space_group": "P6_3/mmc", "property": "electric field gradients and quadrupole couplings", "method": {"name": "r²SCAN", "program": "dft", "known_error": "In our tests on 74 crystals, 83 quadrupole couplings of various elements lay typically 10% from the measured ones, and within 25% four times in five, though small ones can be far off."}, "notes": ["The gradients are for atoms at rest. Vzz is the tensor's principal value of largest size. A coupling is the size of eQVzz/h, for the isotope's tabulated quadrupole moment Q (Stone, IAEA, INDC(NDS)-0833, 2021).", "Spin–orbit coupling is left out, which can move the gradients at and beside In. In our tests it moved some heavy elements' by next to nothing, and Bi's in Bi₂Se₃ by over half."], "caution": "Some of these results are doubtful; see the notes after them.", "structure": {"cell": {"a": 4.763, "c": 6.238}, "sites": [["Zr", "2a", 0, 0, 0], ["Ag", "2c", "1/3", "2/3", 0.25], ["In", "2d", "1/3", "2/3", 0.75]], "relaxed_in": "r²SCAN", "starting_structure": "a calculated one from the Alexandria database"}, "values": {"sites": {"Zr": {"Vzz_1e21_V_per_m2": -11.2, "asymmetry": 0.0, "isotope": "91Zr", "quadrupole_coupling_size_MHz": 47.8, "highest_NQR_line_MHz": 14.3}, "Ag": {"Vzz_1e21_V_per_m2": 4.35, "asymmetry": 0.0}, "In": {"Vzz_1e21_V_per_m2": 12.3, "asymmetry": 0.0, "Vzz_axis": "along c", "isotope": "115In", "quadrupole_coupling_size_MHz": 230, "highest_NQR_line_MHz": 38.3}}}, "ground_state": {"method": "r²SCAN", "program": "dft", "energy_above_hull_meV_per_atom": 50, "magnetic_order": "none"}, "notes_on_the_results": {"notes": ["By Löwdin's projections, In's p orbital along the axis of Vzz holds 0.84 electrons, and the two across it 0.96 each on average. These counts move charge from anions to cations, so they compare only between sites with like neighbours, and to about 0.03 electron. In our tests an imbalance of under 0.2 electron followed the gradient poorly.", "At Zr and Ag, a coarser mesh of k-points may change the gradient by up to a quarter, or by 0.04 × 10²¹ V/m² where it is small.", "The remaining notes are on the crystal's structure and ground state.", "Another structure of this formula, one from Alexandria in space group Cmcm, lies 11 meV per atom below the crystal."]}, "run_times": {"this_property": ["r²SCAN single point with electric field gradients, 2 runs (6 atoms): 21 s (1,960 k-points) and 47 s (3,757 k-points) on 4 vCPUs (Intel Xeon).", "r²SCAN single point (6 atoms, 968 k-points): 27 s on 4 vCPUs (Intel Xeon).", "Together these used 6.3 vCPU-minutes."]}}